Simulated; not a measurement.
{"formula": "Si", "space_group": "Cmcm", "property": "lattice thermal conductivity", "of": {"temperature_K": 300}, "method": {"name": "the phonons' Boltzmann equation with three-phonon, four-phonon and isotope scattering, and wave-like tunnelling between branches, on forces from r²SCAN", "program": "The DFT code, phono3py 4.13 and FourPhonon 1.3, with our own scripts for the force constants", "known_error": "In our test of r²SCAN near 300 K on 44 crystals that are bonded in three dimensions, it lay typically 13% above single crystals' measured values and 50% above polycrystals', and one in ten was off by a factor of 2."}, "notes": ["The conductivity is a mean over directions, for the perfect lattice as it is at 0 K, whether or not that survives to this temperature.", "The force constants were fitted to the forces in 118 randomly displaced supercells.", "The strongest bonds set the cubic forces' share, which says little of a loosely held atom.", "The carriers' medians are weighted by the heat that each mode carries, and that of the free path needn't be the product of the other two. These medians follow whichever modes still carry the heat, so more scattering can raise them.", "Branches are counted from the lowest at each wavevector.", "The phonons' mesh has 810 wavevectors, and a listed mode's share of the heat is that of all its equivalent wavevectors together. The modes nearest Γ also stand for the longer waves that the mesh misses, so their shares, and those of the lowest frequencies, depend on the mesh.", "The grains' walls are taken to scatter every phonon. The values by axis within one grain include tunnelling.", "Wavevectors q are in the reciprocal axes of the conventional cell. After ≡ comes the shortest equivalent one.", "The remaining notes are on the crystal's structure and ground state.", "A crystal with this formula and space group has been made, but this one began from another, predicted structure, and needn't have the same arrangement of atoms.", "The gap in r²SCAN is typically 20 to 30% too narrow, by our tests."], "caution": "The crystal's structure or ground state is in some doubt; see the notes after the results.", "structure": {"cell": {"a": 3.844, "b": 17.327, "c": 7.459}, "sites": [["Si", "4c", 0, 0.1985, 0.25], ["Si", "4c", 0, 0.7765, 0.25], ["Si", "8f", 0, 0.1312, 0.5205], ["Si", "8f", 0, 0.4428, 0.086]], "relaxed_in": "r²SCAN", "starting_structure": "a calculated one from the Open Quantum Materials Database"}, "values": {"conductivity_W_per_m_K": 70, "conductivity_by_axis_W_per_m_K": {"a": 96, "b": 53, "c": 62}, "isotopically_pure_conductivity_W_per_m_K": 73, "conductivity_in_100_nm_grains_W_per_m_K": 21, "conductivity_by_axis_within_one_100_nm_grain_W_per_m_K": {"a": 33, "b": 12, "c": 18}, "frequency_below_which_heat_is_carried_in_100_nm_grains_cm-1": {"50%": 148, "90%": 275}, "percent_of_heat_by_the_lowest_three_branches_in_100_nm_grains": 39, "lattice_thermal_diffusivity_mm2_per_s": 44, "isochoric_heat_capacity_MJ_per_m3_K": 1.59, "heat_carriers": {"median_free_path_nm": 470, "median_speed_km_per_s": 4.4, "median_lifetime_ps": 95, "percent_of_heat_capacity_that_carries_half_the_heat": 0.96}, "frequency_below_which_heat_is_carried_cm-1": {"50%": 85, "90%": 199}, "percent_of_heat_by_frequency_cm-1": {"0 to 25": 2, "25 to 50": 20, "50 to 75": 22, "75 to 100": 17, "100 to 125": 12, "125 to 150": 8, "150 to 175": 6, "175 to 200": 4, "200 to 225": 3, "225 to 250": 2, "over 250": 5}, "percent_of_heat_by_branch": {"1": 30, "2": 22, "3": 22, "4": 3, "5": 2, "6": 2, "7 to 36": 19}, "modes_that_carry_the_most_heat": [{"branch": 1, "at": "q = (1/15, 1/3, 1/9)", "equivalent_wavevectors": 8, "frequency_cm-1": 45, "speed_km_per_s": 4.4, "lifetime_ps": 430, "percent_of_heat": 2.8}, {"branch": 3, "at": "q = (1/15, 0, 1/9)", "equivalent_wavevectors": 4, "frequency_cm-1": 63, "speed_km_per_s": 8.2, "lifetime_ps": 220, "percent_of_heat": 2.6}, {"branch": 1, "at": "q = (1/15, 0, 0)", "equivalent_wavevectors": 2, "frequency_cm-1": 25, "speed_km_per_s": 4.4, "lifetime_ps": 1100, "percent_of_heat": 2.4}, {"branch": 3, "at": "q = (1/15, 1/3, 1/9)", "equivalent_wavevectors": 8, "frequency_cm-1": 85, "speed_km_per_s": 7.9, "lifetime_ps": 100, "percent_of_heat": 2.2}, {"branch": 3, "at": "q = (1/15, 0, 0)", "equivalent_wavevectors": 2, "frequency_cm-1": 51, "speed_km_per_s": 8.7, "lifetime_ps": 260, "percent_of_heat": 2.1}, {"branch": 1, "at": "q = (0, 1/3, 1/9)", "equivalent_wavevectors": 4, "frequency_cm-1": 39, "speed_km_per_s": 4.7, "lifetime_ps": 450, "percent_of_heat": 1.9}, {"branch": 1, "at": "q = (0, 0, 1/9)", "equivalent_wavevectors": 2, "frequency_cm-1": 22, "speed_km_per_s": 4.4, "lifetime_ps": 1000, "percent_of_heat": 1.8}, {"branch": 3, "at": "q = (1/15, 1/3, 0)", "equivalent_wavevectors": 4, "frequency_cm-1": 76, "speed_km_per_s": 8.5, "lifetime_ps": 120, "percent_of_heat": 1.6}], "heat_capacity_weighted_anharmonic_linewidth_percent_of_frequency": 0.31, "cubic_forces_at_classical_thermal_displacements_percent_of_harmonic": 14, "four_phonon_percent_of_heat_carrying_phonons_scattering": 5, "tunnelling_percent_of_conductivity": 0}, "measured": ["Measured on Si (Fd-3m): thermal conductivity 150 W/(m K) (bulk).", "Measured on Si (diamond, Fd-3m): thermal conductivity 1.5 W/(cm K).", "Measured on Si (Fd-3m): thermal conductivity 1.57 W/(cm K) (rounded guide value).", "Measured on Si (diamond cubic, Fd-3m): thermal conductivity 150 W/(m K) (300 K).", "Measured on Si (diamond, Fd-3m): thermal conductivity 1.45 W/(cm K), or 145 W/(m K) (300 K).", "Measured on Si (cubic, Fd-3m): thermal conductivity 149 W/(m K) (single crystal).", "Measured on Si (Fd-3m): thermal conductivity 157 W/(m K) (rounded guide value)."], "ground_state": {"method": "r²SCAN", "program": "dft", "energy_above_hull_meV_per_atom": 48, "magnetic_order": "none"}, "notes_on_the_results": {"notes": ["The conductivity would be 5% higher without four-phonon scattering, and 1% lower in the relaxation-time approximation.", "Our own correction for the longest sound waves, which phono3py's mesh samples poorly, gives 13% of the conductivity.", "By the fitted force constants, the lowest optical mode at Γ is 122 cm⁻¹, moving the atoms mostly along a; and the lowest mode of the waves that double the cell, at the zone-boundary point q = (1, 0, 0) ≡ (0, 1, 0), is 81 cm⁻¹, moving the atoms mostly along a.", "A separate calculation of its harmonic spectrum, by frozen waves, found no imaginary mode at its own wavevectors.", "The remaining notes are on the crystal's structure and ground state.", "Another structure of this formula, a measured one (COD 4104917) in space group Fd-3m, lies 48 meV per atom below the crystal."]}, "run_times": {"this_property": ["Drawing of randomly displaced supercells: 1 s on 4 vCPUs (Intel Xeon).", "r²SCAN single point, 94 runs: from 3 s (48 atoms, 2×2×2 k-mesh) to 23 s (60 atoms, 10 k-points) on 16 vCPUs, summing to 14 min.", "r²SCAN single point, 28 runs: from 11 s (36 atoms, 2×2×2 k-mesh) to 29 s (36 atoms, 10 k-points) on 4 vCPUs (Intel Xeon), summing to 9.6 min.", "phono3py and FourPhonon, phonon Boltzmann transport with three-phonon scattering and randomly sampled four-phonon processes, after a fit of force constants to given forces (12 atoms, 810 three-phonon q-points): 4.2 min on 16 vCPUs (AMD EPYC).", "Together these used 5.5 vCPU-hours."]}}